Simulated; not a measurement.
{"step": "CHCHCHCHCCHC* → CHCCHCHCCHC* + H*", "face": "Ru(10-11)", "about": "Part of a network of reactions for the thermal atomic layer deposition of Ru on itself. The slab was cut from the crystal at rev-vdW-DF2's lattice (a = 2.711, c = 4.276 Å), and is 6.5 Å thick, with its lowest 50% of atoms held. In rev-vdW-DF2 its surface energy is 10% above that of the lowest face that was tried, (0001). In rev-vdW-DF2's tests of this slab with Cl, CO and an adatom, a finer k-mesh than the energies' moved an energy of adsorption by up to 0.02 eV (1.0%), a wider cell (where the site was the same) by 0.008 eV (0.4%), and more held layers by 0.09 eV (4.8%), where the percentages are of those energies' mean size.", "method": "Plane-wave PAW DFT in our DFT code. rev-vdW-DF2 made the structures and vibrations, from starts that learned potentials proposed, and r²SCAN+rVV10, optB88-vdW and RPBE are single points on those structures. optB88-vdW is close kin to rev-vdW-DF2, so their agreement shows little, and RPBE has no dispersion, so it binds large fragments too weakly. A star marks what is adsorbed. Each fragment is alone in its cell on a clean face, where a film that grows is crowded and rough. Energies are electronic, with no zero-point energy unless they say so. The slab is Ru56, with its lowest 28 atoms held, in a cell of 0.93 nm² by 22.5 Å, with a dipole correction. Its k-mesh is 2×2 shifted for structures and 3×3 for energies, which are extrapolated from a Gaussian smearing of 0.2 eV. Each energy had a search for lower electronic states. rev-vdW-DF2's also tested for a magnet, and the other methods have spin only where it found one. Wavenumbers are with the slab held still, so by the reduced mass the stretch of a bond to one of its atoms is too low, by up to about half where that atom is much the lighter. Reactants and products are each at their lowest found, and apart, from runs that aren't among those timed here. Atoms count as bonded within 1.22 times the sum of their covalent radii plus 0.1 Å, and hollows of different stacking aren't told apart.", "search": "The learned potential PET-MAD began 18 scans and 40 guesses with the bonds half made, and refined the lowest, which it also tried at 24 other places. Another learned potential climbed from 32 copies of the lowest tops. DFT tried 3 of the lowest paths, and a lower one may exist. Moves between sites and conformers are taken to be faster than the step. One calculator jumped between all these structures, which is the likely cause of any warning on its trajectory's energy.", "known_errors": ["Against 15 barriers of small molecules on Ru, Rh, Ir and NiAl, derived from measurements (three are those of functionals that match molecular beams, one of them RPBE), the mean absolute error was 0.41 eV (46% of the mean size) in rev-vdW-DF2, 0.50 (55%) in r²SCAN+rVV10, 0.35 (39%) in optB88-vdW and 0.16 (18%) in RPBE. On average rev-vdW-DF2 put the 7 from the gas 0.56 eV (77%) too low, the 5 splittings on the surface 0.29 eV (31%) too low and the 3 recombinations 0.28 eV (22%) too high. In rev-vdW-DF2, 29 differences between them of over 0.2 eV (0.87 on average) were 58% off, and 86% had the right sign. So rev-vdW-DF2 missed our pass mark (0.2 eV and 25%, with differences under 50% off and 85% right in sign). RPBE met it. Trends between faces are barely tested. No measured case had a halogen, a precursor or a large ligand, or was on Mo or a silicide.", "A random 162 steps were searched again on PET-MAD alone, about three times as hard and from another seed. In rev-vdW-DF2 its top was over 0.1 eV lower (about 14% of a typical barrier) in 24, and that much higher in 11. Only 10 of the lower ones were converged saddles that lead to the products, and those were at most 0.5 eV lower.", "As a test of the program alone, VASP made r²SCAN+rVV10 single points on the same structures for 1099 steps of smaller fragments without spin. Its barriers differed from our DFT code's by a mean 0.004 eV (0.6% of their mean size), and by at most 0.03."], "outcome": "The top is a saddle that was converged on DFT's forces, with a negative curvature along its mode. DFT relaxations from its two sides gave the structures before and after it. Those could stop at 0.05 eV/Å, so either may be a shelf and no true minimum.", "top_above_the_reactants_eV": {"rev-vdW-DF2": 0.28, "r²SCAN+rVV10": 0.29, "optB88-vdW": 0.35, "RPBE": 0.4, "range": "0.12 eV, 36% of their mean size (0.07 eV without RPBE)"}, "reaction_energy_eV": {"rev-vdW-DF2": -0.41, "r²SCAN+rVV10": -0.5, "optB88-vdW": -0.27, "RPBE": -0.37, "range": "0.23 eV, 59% of their mean size (0.23 eV without RPBE)", "signs": "agree"}, "rates": {"about": "By transition-state theory, at kT/h over the highest in free energy of the top and the two sides, with no tunnelling, diffusion or count of equivalent paths. Where two fragments meet, a constant is per site, and is to be multiplied by both coverages. The adsorbate's atoms vibrate harmonically on a rigid slab, with imaginary modes and those under 50 cm⁻¹ raised to that, which understates the entropy of what is loosely bound.", "°C": [200, 300, 400], "forward": {"rev-vdW-DF2_zero_point_change_to_the_top_eV": -0.14, "rev-vdW-DF2_prefactor_over_the_top_at_300_°C_per_s": "4.2e+12", "log10_rate_constant_per_s": {"rev-vdW-DF2": [11.2, 11.5, 11.7], "r²SCAN+rVV10": [11.0, 11.4, 11.6], "optB88-vdW": [10.3, 10.8, 11.1], "RPBE": [9.8, 10.3, 10.7], "range": [1.4, 1.2, 1.0], "range_without_RPBE": [0.9, 0.7, 0.6]}}, "backward": {"rev-vdW-DF2_zero_point_change_to_the_top_eV": 0.01, "rev-vdW-DF2_prefactor_over_the_top_at_300_°C_per_s": "2.8e+12", "log10_rate_constant_per_s": {"rev-vdW-DF2": [5.0, 6.3, 7.2], "r²SCAN+rVV10": [3.9, 5.4, 6.5], "optB88-vdW": [5.7, 6.9, 7.7], "RPBE": [4.1, 5.6, 6.6], "range": [1.8, 1.5, 1.2], "range_without_RPBE": [1.8, 1.5, 1.2]}}}, "in_rev-vdW-DF2": {"apart": {"CHCHCHCHCCHC*": "C to 3 Ru; C to 1 Ru (×3); C to 2 Ru (×3)", "CHCCHCHCCHC*": "C to 4 Ru (×2); C to 1 Ru (×3); C to 2 Ru; C to 3 Ru", "H*": "H to 3 Ru"}, "along_the_path": {"before": {"eV_against_the_top_on_the_structures_mesh": -0.13, "parting_C9–H10_Å": 1.19, "bonded": "C to 3 Ru; C to 1 Ru (×3); C to 2 Ru (×3); H to 1 Ru"}, "top": {"eV_against_the_top_on_the_structures_mesh": 0.0, "parting_C9–H10_Å": 1.55, "bonded": "C to 3 Ru; C to 1 Ru (×3); C to 2 Ru (×3); H to 1 Ru"}, "after": {"eV_against_the_top_on_the_structures_mesh": -0.61, "parting_C9–H10_Å": 3.03, "bonded": "C to 3 Ru; C to 1 Ru (×3); C to 2 Ru (×3); H to 3 Ru"}}, "at_the_top": {"bonds_to_the_slab_Å": {"C1–Ru(s)": [1.98, 2.05, 2.08], "C2–Ru(s)": [2.39], "C4–Ru(s)": [2.1, 2.12], "C5–Ru(s)": [2.17], "C7–Ru(s)": [2.19], "C9–Ru(s)": [2.17, 2.19], "H10–Ru(s)": [1.67], "C11–Ru(s)": [2.07, 2.1]}, "own_bonds_Å": {"C1–C2": 1.41, "C2–C4": 1.48, "C4–C5": 1.44, "C5–C7": 1.48, "C7–C9": 1.44, "C9–C11": 1.43}, "bader_charge_e": -1.41, "bader_charges_e": {"C1": -0.47, "C2": -0.07, "C4": -0.27, "C5": -0.11, "C7": -0.08, "C9": -0.24, "C11": -0.31}, "work_function_eV": {"clean": 5.2, "with_it": 4.6}, "d_band_centre_of_the_bonded_atoms_when_clean_eV": -1.38, "largest_move_of_a_slab_atom_Å": 0.16, "wavenumbers_cm-1": "772i 217 239 275 332 377 400 414 434 447 487 514 531 571 580 613 637 689 752 802 832 989 1033 1042 1062 1136 1180 1193 1312 1334 1360 1788 2942 2970 2973 2992", "structure_Å": "C1 0.00 0.00 1.11; C2 -1.07 0.59 1.81; H3 -0.91 1.31 2.63; C4 -2.45 0.12 1.56; C5 -3.54 0.91 2.07; H6 -3.32 1.70 2.80; C7 -4.95 0.50 1.90; H8 -5.35 -0.32 2.52; C9 -5.88 1.46 1.36; H10 -5.12 2.80 1.47; C11 -7.31 1.56 1.49; H12 -7.79 1.63 2.48; Ru(s) -0.41 1.48 -0.30; Ru(s) -0.37 -1.32 -0.32; Ru(s) -7.94 0.07 0.16; Ru(s) -2.99 1.51 0.05; Ru(s) -2.99 -1.30 0.10; Ru(s) -5.26 0.09 -0.22; Ru(s) -5.28 2.83 -0.20; Ru(s) -7.94 2.92 0.07"}}, "run_times": ["a search for a fragment's poses with the learned potential PET-MAD (68 atoms): 638 s on 16 vCPUs (Intel Xeon).", "a search for a step's saddles with the learned potential PET-MAD (68 atoms): 659 s on 16 vCPUs (AMD EPYC).", "rev-vdW-DF2 search for a saddle and its ends in our DFT code, with the learned potential PET-MAD choosing the steps, 2 runs (68 atoms): 363 to 452 s each on 16 vCPUs (AMD EPYC, Intel Xeon).", "rev-vdW-DF2 relaxation of a slab in our DFT code (56 atoms): 27 s on 16 vCPUs (AMD EPYC).", "rev-vdW-DF2 single point on a slab in our DFT code, with a search for lower electronic states, 3 runs (56 to 68 atoms): 19 to 1,158 s each on 16 vCPUs (AMD EPYC, Intel Xeon).", "r²SCAN+rVV10 single point on a slab in our DFT code, with a search for lower electronic states, 2 runs (56 to 68 atoms): 134 to 248 s each on 16 vCPUs (AMD EPYC, Intel Xeon).", "optB88-vdW single point on a slab in our DFT code, with a search for lower electronic states, 2 runs (56 to 68 atoms): 45 to 72 s each on 16 vCPUs (AMD EPYC).", "RPBE single point on a slab in our DFT code, with a search for lower electronic states, 2 runs (56 to 68 atoms): 36 to 65 s each on 16 vCPUs (AMD EPYC, Intel Xeon).", "searches for saddles and their ends with a learned potential, and not DFT (68 atoms): 22 s on one shared H100.", "rev-vdW-DF2 force constants of an adsorbate by finite differences in our DFT code, 2 runs (68 atoms): 647 to 880 s each on 16 vCPUs (AMD EPYC, Intel Xeon)."]}